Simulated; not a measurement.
{"formula": "YbNiAl2", "space_group": "Cmcm", "property": "magnetic moments under pressure", "method": {"name": "r²SCAN, from cells of slightly less and more volume with the shape and atoms relaxed, at 0 K", "program": "dft", "known_error": "In our tests of r²SCAN on three strongly magnetic metals, the net moment's fall with pressure was within 12% of the measured one in two of them, but three times too small in YFe₂, and in 29 crystals whose d ln m/d ln V was 1 or more, another meta-GGA found no magnetic order in half, and typically differed by a factor of two in the rest."}, "notes": ["The values leave out spin–orbit coupling.", "The remaining notes are on the crystal's structure and ground state.", "r²SCAN binds trivalent Yb too weakly, by about 0.6 eV for each Yb atom beyond its usual error, and divalent YbCl₂ by 0.4, in our tests against measurement. It also puts Yb's filled 4f levels too high, which narrows the gap of a compound of divalent Yb or closes it."], "caution": "The crystal's structure or ground state is in some doubt; see the notes after the results.", "structure": {"cell": {"a": 4.012, "b": 10.07, "c": 6.962}, "sites": [["Yb", "4c", 0, 0.0556, 0.25], ["Ni", "4c", 0, 0.7817, 0.25], ["Al", "8f", 0, 0.3375, 0.0558]], "relaxed_in": "r²SCAN", "starting_structure": "a measured one from the Crystallography Open Database"}, "values": {"log_moment_slope_with_log_volume": null, "hydrostatic_bulk_modulus_GPa": null}, "ground_state": {"method": "r²SCAN", "program": "dft", "energy_above_hull_meV_per_atom": 0, "magnetic_order": "antiferromagnetic", "kind_of_order_is_decided_in_this_method": false}, "notes_on_the_results": {"notes": ["The moments end in another state, even with no strain, so the numbers that follow may be far off, and don't count as results. With 2% less and more volume (steps of 0.02 in ln V), and the shape and atoms relaxed, in the same magnetic order, the pressure changes by +1.58 and −1.45 GPa, which is a bulk modulus of 75.8 GPa. Each 1% of volume changes a by 0.18%, b by 0.55% and c by 0.26%. The integral of the spin density's size, which is 0.09 μB per atom, changes by +1.62% when squeezed and by −2.28% when stretched, but some spins turn over, so no slope is given.", "The remaining notes are on the crystal's structure and ground state.", "The magnetic order is undecided, since the lowest states are too close to rank with confidence. DFT often gives a metal weak moments that the real one lacks, so this one's may not be real.", "Spin–orbit coupling takes the ground state's density of states at the Fermi level from 1.26 to 2.29 per eV per atom. So large a change may come from a sharp peak, and is then unreliable.", "Spin–orbit coupling takes the ground state's largest spin moment from 0.29 to 0.17 μB."]}, "run_times": {"this_property": ["r²SCAN relaxation in a fixed cell, 3 runs (16 atoms, 336 k-points, spin-polarised): from 4.8 min (2 steps) to 7.0 min (3 steps) on 16 vCPUs (AMD EPYC), summing to 17 min.", "r²SCAN relaxation in a fixed cell, 3 runs (16 atoms, 336 k-points, spin-polarised): from 11 min (3 steps) to 18 min (4 steps) on 32 vCPUs (AMD EPYC), summing to 44 min.", "r²SCAN relaxation in a fixed cell, with its SCF unconverged, 3 runs (16 atoms, 336 k-points, spin-polarised): 3.0 to 3.6 min each on 16 vCPUs (AMD EPYC), summing to 10 min.", "Together these used 31 vCPU-hours."]}}